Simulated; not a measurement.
{"fragment": "CCHCHCHC(C)CHC", "formula": "C8H4", "covered_by": "CO*, 4 in the cell, or 3.9 a nm²", "face": "Ru(0001)", "about": "Part of a network of reactions for the thermal atomic layer deposition of Ru on itself. The slab was cut from the crystal at rev-vdW-DF2's lattice (a = 2.711, c = 4.276 Å), and is 6.4 Å thick, with its lowest 50% of atoms held. In rev-vdW-DF2's tests of this slab with Cl, CO and an adatom, a finer k-mesh than the energies' moved an energy of adsorption by up to 0.01 eV (0.5%), a wider cell (where the site was the same) by 0.01 eV (0.6%), and more held layers by 0.07 eV (3.3%), where the percentages are of those energies' mean size.", "method": "Plane-wave PAW DFT in our DFT code. rev-vdW-DF2 made the structures and vibrations, from starts that learned potentials proposed, and r²SCAN+rVV10, optB88-vdW and RPBE are single points on those structures. optB88-vdW is close kin to rev-vdW-DF2, so their agreement shows little. RPBE has no dispersion, so it binds large fragments too weakly, to the slab and to each other. A star marks what is adsorbed. Energies are electronic, with no zero-point energy unless they say so. PET-MAD ran with D3 dispersion. The slab is Ru64, with its lowest 32 atoms held, in a cell of 1.02 nm² by 25 Å, with a dipole correction. Its k-mesh is 2×2 shifted for structures and 3×3 shifted for energies, which are extrapolated from a Gaussian smearing of 0.2 eV. Each energy had a search for lower electronic states. rev-vdW-DF2's also tested for a magnet, and the other methods have spin only where it found one. In a bond or a structure the slab's atoms are marked (s) and the layer's (l), and z is from the slab's highest atom under the layer alone. Atoms count as bonded within 1.22 times the sum of their covalent radii plus 0.1 Å, and hollows of different stacking aren't told apart. Wavenumbers are with the slab held still, so by the reduced mass the stretch of a bond to one of its atoms is too low, by up to about half where that atom is much the lighter. The layer is held still too, so the stretch of a heavy atom's bond to one of its light atoms can be several times too low. The layer's copies are spectators, and whatever the equation names is added to them. Every structure has that same count, which stay whole on the slab but are arranged anew, and its energy is taken against the layer alone, as its own search arranged it, which needn't be the lowest way. What is added can squeeze the spectators into the rest of a small cell, which can cost more than on a wide face at this coverage. Only a metal atom that is added, bare or in a complex, may bond to spectators, and not if one of its ligands is their like. Any other bond to one counts as another species, and so as another step. Whether such a layer would form, or last at a process's temperature, isn't tested here.", "the_layer_alone_in_rev-vdW-DF2": {"copies_by_their_bonds": {"C to 1 Ru": 4}}, "known_errors": ["Against 9 binding energies of H, O and small molecules on Ru, Rh and Ir, derived from measurements, the mean absolute error was 0.33 eV (29% of the mean size) in rev-vdW-DF2, 0.49 (43%) in r²SCAN+rVV10, 0.33 (29%) in optB88-vdW and 0.29 (25%) in RPBE. In rev-vdW-DF2, all of them were too strong. RPBE's error is mostly that of NH₃ and two alkanes, which it binds too weakly or not at all. In rev-vdW-DF2, 7 differences between them of over 0.2 eV (0.61 on average) were 25% off, and 100% had the right sign. So rev-vdW-DF2 missed our pass mark (0.2 eV and 25%, with differences under 50% off and 85% right in sign). Trends between faces are barely tested. No measured case had a halogen, a precursor or a large ligand, or was on Mo or a compound.", "That check is of clean faces. Among spectators only two values were checked, water's binding among O on Ru and CO's barrier to burning among O on Rh (with 0.44 of a layer, against the measured 0.5), and the mean absolute error was 0.18 eV (20% of the mean size) in rev-vdW-DF2, 0.33 (37%) in r²SCAN+rVV10, 0.18 (21%) in optB88-vdW and 0.27 (30%) in RPBE. These are too few for a pass.", "A lower arrangement may exist. A fragment that is no step's reactant has seldom had such a start.", "Of 161 random states and tops on covered faces, a search twice as long from another seed found one lower by over 0.1 eV for 29 (18%), by 1.12 eV at most, and only a higher one for 25. It found one for 1 of the 2 that had none.", "In 14 random cases with no spin in the narrower cells, VASP's r²SCAN+rVV10 gave the saddles' heights over their two ends within 0.008 eV of this program's on average (1.0% of their mean size), and 0.04 eV at worst."], "search": "The learned potential PET-MAD relaxed 72 starts, and then 48 changes to the lowest. Some were set aside, as it broke up (17 starts); it bonded to a spectator (5 starts). Another learned potential relaxed the lowest again. DFT relaxed 5 of the proposed structures.", "reaction": "8 CH4(g) → CCHCHCHC(C)CHC* + 14 H2(g)", "its_energy_eV": {"covered": {"rev-vdW-DF2": 7.32, "r²SCAN+rVV10": 8.39, "optB88-vdW": 7.55, "RPBE": 10.56, "range": "3.24 eV, 38% of their mean size (1.07 eV without RPBE)", "signs": "agree"}, "clean": {"rev-vdW-DF2": 7.35, "r²SCAN+rVV10": 8.31, "optB88-vdW": 7.54, "RPBE": 10.05}}, "rise_from_the_clean_face_eV": {"rev-vdW-DF2": -0.04, "r²SCAN+rVV10": 0.08, "optB88-vdW": 0.01, "RPBE": 0.51, "range": "0.55 eV, 344% of their mean size (0.12 eV without RPBE)", "signs": "differ"}, "in_rev-vdW-DF2": {"bonded": "C to 3 Ru (×3); C to 1 Ru (×3)", "bonded_on_the_clean_face": "C to 3 Ru (×3); C to 1 Ru (×3)", "bonds_to_the_slab_Å": {"C1–Ru(s)": [1.99, 2.04, 2.07], "C2–Ru(s)": [2.51], "C8–Ru(s)": [2.43], "C9–Ru(s)": [1.97, 1.98, 2.09], "C10–Ru(s)": [2.4], "C12–Ru(s)": [2.02, 2.02, 2.08]}, "own_bonds_Å": {"C1–C2": 1.41, "C2–C4": 1.43, "C4–C6": 1.39, "C6–C8": 1.43, "C8–C9": 1.43, "C8–C10": 1.48, "C10–C12": 1.42}, "bader_charge_e": -1.23, "bader_charges_e": {"C1": -0.45, "C2": -0.05, "C4": 0.01, "C6": 0.01, "C8": -0.04, "C9": -0.46, "C10": -0.07, "C12": -0.45}, "work_function_eV": {"the_layer_alone": 5.94, "with_it": 5.4}, "wavenumbers_cm-1": "107 186 199 242 307 354 379 417 446 465 499 516 550 568 610 708 726 774 802 858 932 949 993 1115 1161 1208 1266 1278 1342 1388 1450 1490 3013 3054 3062 3078", "to_the_nearest_spectators_Å": ["C1–C(l) 2.95", "C6–O(l) 3.16", "C1–C(l) 3.31"], "structure_Å": "C1 0.00 0.00 1.25; C2 -0.75 -0.48 2.35; H3 -0.40 -1.44 2.75; C4 -1.80 0.10 3.13; H5 -2.13 -0.56 3.93; C6 -2.49 1.30 3.06; H7 -3.29 1.42 3.80; C8 -2.33 2.38 2.14; C9 -1.30 2.43 1.15; C10 -3.12 3.63 2.14; H11 -3.86 3.82 2.92; C12 -2.62 4.61 1.25; Ru(s) 1.43 -0.80 0.03; Ru(s) 0.07 1.57 0.03; Ru(s) -1.35 -0.84 -0.07; Ru(s) -2.72 1.54 -0.10; Ru(s) -1.25 3.98 -0.09; Ru(s) -4.05 3.87 -0.06; Ru(s) -2.66 6.27 0.10; C(l) 2.25 -1.86 1.62; O(l) -5.34 0.01 2.55; C(l) 2.73 1.78 1.85"}, "run_times": ["a search for a fragment's layers with the learned potential PET-MAD (104 atoms): 2,716 s on 16 vCPUs (AMD EPYC).", "anneals by molecular dynamics, and relaxations with a learned potential, and not DFT (72 atoms): 202 s on one shared H100.", "relaxations with a learned potential, and not DFT, 2 runs (72 to 84 atoms): 1 to 2 s each on one shared H100.", "rev-vdW-DF2 relaxation of a slab in our DFT code, 10 runs (72 to 84 atoms): 74 to 506 s each on 16 vCPUs (AMD EPYC, Intel Xeon).", "rev-vdW-DF2 single point on a slab in our DFT code, with a search for lower electronic states, 4 runs (72 to 84 atoms): 30 to 381 s each on 16 vCPUs (AMD EPYC, Intel Xeon).", "a search for a fragment's poses with the learned potential PET-MAD (76 atoms): 538 s on 16 vCPUs (AMD EPYC).", "a search for a fragment's poses among spectators with the learned potential PET-MAD (84 atoms): 352 s on 16 vCPUs (AMD EPYC).", "r²SCAN+rVV10 single point on a slab in our DFT code, with a search for lower electronic states, 2 runs (72 to 84 atoms): 177 to 470 s each on 16 vCPUs (AMD EPYC, Intel Xeon).", "optB88-vdW single point on a slab in our DFT code, with a search for lower electronic states, 2 runs (72 to 84 atoms): 66 s each on 16 vCPUs (AMD EPYC).", "RPBE single point on a slab in our DFT code, with a search for lower electronic states, 2 runs (72 to 84 atoms): 43 to 136 s each on 16 vCPUs (AMD EPYC, Intel Xeon).", "rev-vdW-DF2 force constants of an adsorbate by finite differences in our DFT code, 2 runs (84 atoms): 1,137 to 1,607 s each on 16 vCPUs (Intel Xeon)."]}